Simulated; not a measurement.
{"formula": "AgVO3", "space_group": "C2/c", "property": "refractive index and optical absorption", "method": {"name": "r²SCAN by independent particles, moved to HSE06's gap, without excitons, local fields, phonons or spin–orbit coupling", "program": "dft", "known_error": "In our tests on 54 crystals with direct gaps over 1.2 eV, it missed the refractive index measured below the gap by 3% on average, while Abbe numbers were about a quarter too high, and absorption near the edge was often only half the measured."}, "notes": ["The onsets share the error of HSE06's gap. In our tests on 25 oxides of early transition metals to which it gave 2 to 4 eV, HSE06 missed the measured gap, mostly an edge of absorption, by 0.4 eV on average, and was usually too wide.", "Coordinates of k are in the reciprocal axes of the conventional cell.", "The remaining notes are on the crystal's structure and ground state.", "A crystal with this formula and space group has been made, but this one began from another, predicted structure, and needn't have the same arrangement of atoms.", "r²SCAN puts Cu's and Ag's filled d levels too high, so such a compound's gap is typically 0.8 to 1.5 eV too narrow, and can close."], "values": {"refractive_index_at_long_wavelengths": 2.21, "electronic_permittivity": 4.9, "refractive_index_at_589_nm": 2.34, "refractive_index_at_589_nm_by_polarisation": {"at 16° from c": 2.15, "along b": 2.33, "at 37° from a": 2.52}, "birefringence_at_long_wavelengths": 0.285, "birefringence_at_589_nm": 0.365, "abbe_number": 12, "onset_of_direct_absorption_at_1_per_μm_eV": 3.36, "onset_above_band_gap_eV": 0.24, "onset_of_direct_absorption_at_10_per_μm_eV": 3.42, "direct_absorption_at_589_nm_per_μm": 0, "efficiency_of_an_ideal_solar_cell_0.5_μm_thick_by_direct_absorption_percent": 1.8}, "structure": {"cell": {"a": 10.722, "b": 9.979, "c": 5.77, "beta": 110.76}, "sites": [["Ag", "4e", 0, 0.0883, 0.25], ["Ag", "4e", 0, 0.7588, 0.25], ["V", "8f", 0.185, 0.4167, 0.234], ["O", "8f", 0.1306, 0.2628, 0.1414], ["O", "8f", 0.1314, 0.4674, 0.48], ["O", "8f", 0.1491, 0.0815, 0.6573]], "relaxed_in": "r²SCAN", "starting_structure": "a calculated one from the Alexandria database"}, "ground_state": {"method": "r²SCAN", "program": "dft", "energy_above_hull_meV_per_atom": 5, "magnetic_order": "none"}, "notes_on_the_results": {"notes": ["Every transition is moved up by 1.16 eV, which makes the least direct gap 3.35 eV, as in HSE06. The band gap in HSE06 is 3.13 eV, and without phonons nothing is absorbed between the two.", "The transition across r²SCAN's least direct gap, at a point near k = (0, 0.13, 0), is weak: its Kane energy 2|p|²/m is 0.02 eV, as a mean over polarisations. The first transition at that point whose mean Kane energy is 1 eV or more lies 2.10 eV higher. But absorption is strong just above that gap, so the transition across the least direct gap doesn't describe the edge.", "Some polarisation reaches 1 per μm at 3.36 eV, and at 3.44 eV all of them do, a spread of 0.08 eV. The first polarisation lies along b and the last at 18° from c, 90° apart.", "Up to 10 eV, the mean ε₂, smoothed by 0.1 eV, has peaks of 4.7 at 4.4 eV, 6.0 at 5.6 eV and 4.6 at 8.7 eV.", "Sunlight (AM1.5G) offers 1.3 mA/cm² above the band gap of 3.13 eV, of which a film 500 nm thick on a mirror, with no reflection at its front, absorbs 0.7 by direct transitions. With only the radiative loss of a perfect absorber with that gap, a film's efficiency would be 1.8%.", "The remaining notes are on the crystal's structure and ground state.", "The crystal lies 5 meV per atom above another structure of this formula, one from the Materials Project in space group Cm."]}, "run_times": {"this_property": ["HSE06 single point with band energies (20 atoms, 36 k-points, bands at 7 k-points): 32 s on 16 vCPUs (Intel Xeon).", "r²SCAN single point with independent-particle optics (20 atoms, 60 k-points, 30-point k-mesh for the optics, 182 bands, k·p interpolation between the k-points): 1.9 min on 4 vCPUs (Intel Xeon).", "r²SCAN single point with independent-particle optics (20 atoms, 60 k-points, 1 k-point for the optics, 49 empty bands): 45 s on 4 vCPUs (Intel Xeon).", "Together these used 19 vCPU-minutes."]}}